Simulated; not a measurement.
{"formula": "TiTa4Ir5", "space_group": "P4/mmm", "property": "orbital make-up of the electronic states", "method": {"name": "r²SCAN, with Löwdin's projections of the states", "program": "our DFT code", "known_error": "In our tests on 61 crystals, our DFT code and VASP agreed within 0.05 eV on a centre and 1 point on a share nine times in ten, but another choice of orbitals often changes a share by 10 to 60% of itself, and typically moves a centre by 0.1 eV, or by 0.3 for an early metal's d and 0.7 for a metal's p."}, "notes": ["Our DFT code projects the states on free atoms' orbitals, made orthogonal by Löwdin's method, and our own script averages over energy, so counts and shares are approximate.", "A shell's centre is the mean energy of the middle 80% of its filled states, over all its element's atoms, and its marks are the means around their 10% and 90% points. Its count includes its share of the bonds, so a formally empty shell has one too.", "Energies are from the Fermi level, and states are counted down to −12 eV, or −17 for Ti 3d and Ta 5d. A shell may have gaps between its marks, so its centre is a mean and needn't be a level. Weight in a distant band can pull a mark far out, and the centre too.", "Densities of states are of both spins, and are converged to about 5%, except beside narrow peaks and in dips. Those at the Fermi level are averaged over about 0.1 eV, so beside a steep edge they take in its tail.", "The rest of the states lies in shells that aren't named, such as most elements' outer s, or in no orbital, as between the atoms. Most metals' empty p shells aren't projected on, so their neighbours' counts and shares take in part of that weight.", "These states are calculated without spin–orbit coupling, which would split Ir 5d and Ta 5d."], "values": {"filled_shells": {"Ti 3d": {"electrons_per_atom": 2.8, "centre_eV": -3.05, "lower_mark_eV": -5.6, "upper_mark_eV": -0.5}, "Ta 5d": {"electrons_per_atom": 3.9, "centre_eV": -2.95, "lower_mark_eV": -5.8, "upper_mark_eV": -0.4}, "Ir 5d": {"electrons_per_atom": 7.9, "centre_eV": -3.51, "lower_mark_eV": -5.6, "upper_mark_eV": -1.4}}, "states_at_the_fermi_level_per_eV_per_atom": 0.68, "mean_states_per_eV_per_atom_in_ranges_from_the_fermi_level": {"−1.5 to 0 eV": 0.77, "−0.3 to 0 eV": 0.7, "0 to 0.3 eV": 0.68, "0 to 1.5 eV": 0.61}, "shares_at_the_fermi_level_percent": {"Ta 5d": 50, "Ir 5d": 25, "Ti 3d": 13, "the rest": 12}, "states_at_the_fermi_level_per_eV_per_atom_of_its_element": {"Ti 3d": 0.91, "Ta 5d": 0.84, "Ir 5d": 0.34}}, "structure": {"cell": {"a": 2.882, "c": 18.809}, "sites": [["Ti", "1a", 0, 0, 0], ["Ta", "2g", 0, 0, 0.1945], ["Ta", "2g", 0, 0, 0.3981], ["Ir", "1d", 0.5, 0.5, 0.5], ["Ir", "2h", 0.5, 0.5, 0.0901], ["Ir", "2h", 0.5, 0.5, 0.2967]], "relaxed_in": "r²SCAN", "starting_structure": "a calculated one from the Alexandria database"}, "ground_state": {"method": "r²SCAN", "program": "our DFT code", "energy_above_hull_meV_per_atom": 10, "magnetic_order": "none"}, "notes_on_the_results": {"notes": ["Within 1.5 eV of the Fermi level the density of states, per eV and atom and averaged over about 0.1 eV, is highest (0.92) at −0.75 eV. Within 1.5 eV of the Fermi level it is lowest (0.47) at +1.00 eV."]}, "run_times": {"this_property": ["Our DFT code, r²SCAN single point with density of states (10 atoms, 432 k-points, 2,116-point k-mesh for the density of states): 20 s on 16 vCPUs (AMD EPYC)."]}}